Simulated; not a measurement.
{"series": "Bi_ad in monolayer WS₂", "what_changes": "the biaxial strain", "about": "These values are gathered from the members' own records, and the series may have further members that aren't given here. A pair of members is compared in the methods that have both. The methods disagree on it if two put it in opposite orders, each by more than any stated margin, and it's otherwise too close to tell if one is within that margin. Signs are counted likewise. A percentage is null where the mean size is within the margin. Agreement between methods doesn't show that they're right.", "quantities": [{"quantity": "the neutral defect's formation energy, with every element from its own phase, in eV", "methods_and_checks": ["Plane-wave DFT, of single defects or pairs in free-standing monolayers, in cells of 72 to 252 sites at Γ, with no spin–orbit coupling. Each charge's lowest shape and spin was searched for, and charged cells are corrected to a lone defect. HSE06, r²SCAN+rVV10 and rev-vdW-DF2 are relaxed on their own lattices. The screened hybrid, whose exact exchange follows the sheet's screening, is a single point on HSE06's structure. X_Y is X on a site of Y, v a vacancy, ad an adatom and i an interstitial. The levels missed their lab check, by about 15% of the gap against 12 that were measured on substrates, and ordered those no better than chance. HSE06's type of doping was right in 24 of 26 cases. No formation energy was checked against a measurement."], "members": [{"member": "-2%", "note": "At the charge 0, r²SCAN+rVV10 has another shape or spin than HSE06, and rev-vdW-DF2 starts from that.", "HSE06": 2.26, "r²SCAN+rVV10": 2.27, "rev-vdW-DF2": 2.45}, {"member": "0%", "note": "At the charge 0, r²SCAN+rVV10 has another shape or spin than HSE06, and rev-vdW-DF2 starts from that.", "HSE06": 2.26, "r²SCAN+rVV10": 2.27, "rev-vdW-DF2": 2.45}, {"member": "+2%", "note": "At the charge 0, r²SCAN+rVV10 has another shape or spin than HSE06, and rev-vdW-DF2 starts from that.", "HSE06": 2.26, "r²SCAN+rVV10": 2.27, "rev-vdW-DF2": 2.45}, {"member": "+4%", "note": "At the charge 0, r²SCAN+rVV10 has another shape or spin than HSE06, and rev-vdW-DF2 starts from that.", "HSE06": 2.25, "r²SCAN+rVV10": 2.27, "rev-vdW-DF2": 2.44}], "agreement": {"margin": 0.1, "all methods": {"on_each_member's_sign": {"agree": 4, "disagree": 0}, "on_each_pair's_order": {"agree": 0, "disagree": 0, "too_close_to_tell": 6}}, "r²SCAN+rVV10 against HSE06": {"on_each_member's_sign": {"agree": 4, "disagree": 0}, "on_each_pair's_order": {"agree": 0, "disagree": 0, "too_close_to_tell": 6}, "mean_difference": 0.0125, "mean_absolute_difference_as_percent_of_the_mean_size": 0.6, "mean_absolute_difference_in_changes_between_members_as_percent_of_their_mean_size": null}, "rev-vdW-DF2 against HSE06": {"on_each_member's_sign": {"agree": 4, "disagree": 0}, "on_each_pair's_order": {"agree": 0, "disagree": 0, "too_close_to_tell": 6}, "mean_difference": 0.19, "mean_absolute_difference_as_percent_of_the_mean_size": 8.4, "mean_absolute_difference_in_changes_between_members_as_percent_of_their_mean_size": null}}}, {"quantity": "the (+1/0) level, in eV above the middle of each method's own gap", "methods_and_checks": ["Plane-wave DFT, of single defects or pairs in free-standing monolayers, in cells of 72 to 252 sites at Γ, with no spin–orbit coupling. Each charge's lowest shape and spin was searched for, and charged cells are corrected to a lone defect. HSE06, r²SCAN+rVV10 and rev-vdW-DF2 are relaxed on their own lattices. The screened hybrid, whose exact exchange follows the sheet's screening, is a single point on HSE06's structure. X_Y is X on a site of Y, v a vacancy, ad an adatom and i an interstitial. The levels missed their lab check, by about 15% of the gap against 12 that were measured on substrates, and ordered those no better than chance. HSE06's type of doping was right in 24 of 26 cases. No formation energy was checked against a measurement."], "members": [{"member": "-2%", "note": "HSE06's gap is 2.55 eV. At the charge 0, r²SCAN+rVV10 has another shape or spin than HSE06, and rev-vdW-DF2 starts from that.", "HSE06": -0.81, "screened hybrid": -0.8, "r²SCAN+rVV10": -0.71, "rev-vdW-DF2": -0.6}, {"member": "0%", "note": "HSE06's gap is 2.36 eV. At the charge 0, r²SCAN+rVV10 has another shape or spin than HSE06, and rev-vdW-DF2 starts from that.", "HSE06": -0.62, "screened hybrid": -0.61, "r²SCAN+rVV10": -0.55, "rev-vdW-DF2": -0.51}, {"member": "+2%", "note": "HSE06's gap is 1.87 eV. At the charge 0, r²SCAN+rVV10 has another shape or spin than HSE06, and rev-vdW-DF2 starts from that.", "HSE06": -0.45, "screened hybrid": -0.45, "r²SCAN+rVV10": -0.42, "rev-vdW-DF2": -0.36}, {"member": "+4%", "note": "HSE06's gap is 1.38 eV. At the charge 0, r²SCAN+rVV10 has another shape or spin than HSE06, and rev-vdW-DF2 starts from that.", "HSE06": -0.32, "screened hybrid": -0.33, "r²SCAN+rVV10": -0.3, "rev-vdW-DF2": -0.25}], "agreement": {"margin": 0.1, "all methods": {"on_each_member's_sign": {"agree": 4, "disagree": 0}, "on_each_pair's_order": {"agree": 5, "disagree": 0, "too_close_to_tell": 1}}, "screened hybrid against HSE06": {"on_each_member's_sign": {"agree": 4, "disagree": 0}, "on_each_pair's_order": {"agree": 6, "disagree": 0}, "mean_difference": 0.0025, "mean_absolute_difference_as_percent_of_the_mean_size": 1.4, "mean_absolute_difference_in_changes_between_members_as_percent_of_their_mean_size": 4.3}, "r²SCAN+rVV10 against HSE06": {"on_each_member's_sign": {"agree": 4, "disagree": 0}, "on_each_pair's_order": {"agree": 6, "disagree": 0}, "mean_difference": 0.055, "mean_absolute_difference_as_percent_of_the_mean_size": 10.0, "mean_absolute_difference_in_changes_between_members_as_percent_of_their_mean_size": 17.1}, "rev-vdW-DF2 against HSE06": {"on_each_member's_sign": {"agree": 4, "disagree": 0}, "on_each_pair's_order": {"agree": 5, "disagree": 0, "too_close_to_tell": 1}, "mean_difference": 0.12, "mean_absolute_difference_as_percent_of_the_mean_size": 21.8, "mean_absolute_difference_in_changes_between_members_as_percent_of_their_mean_size": 26.8}}}]}